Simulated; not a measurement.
{"formula": "K3B6O10Br", "space_group": "R3m", "property": "relaxed structure and ground state", "method": {"name": "revPBE", "program": "dft", "in_general": "The crystal is relaxed with density functional theory in a plane-wave PAW code, using revPBE, a GGA functional, with spin. DFT starts from a learned potential's guess (PET-MAD or PET-OMat) where that lies near the starting structure, and from the starting structure too where the guess goes far. A few collinear magnetic orders are tried wherever a moment survives, and the relaxation keeps the starting symmetry unless such an order lowers it. All this is at 0 K, for perfectly ordered crystals, without zero-point energy, spin–orbit coupling, a Hubbard U or long-range dispersion forces."}, "structure": {"cell": {"a": 10.29, "c": 9.249}, "sites": [["K", "9b", 0.1548, 0.8452, 0], ["B", "9b", 0.148, 0.852, 0.5537], ["B", "9b", 0.2456, 0.7544, 0.3385], ["O", "3a", 0, 0, 0.6721], ["O", "9b", 0.2183, 0.7817, 0.4886], ["O", "18c", 0.1024, 0.4349, 0.2592], ["Br", "3a", 0, 0, 0.2068]], "relaxed_in": "revPBE", "starting_structure": "a measured one from the Crystallography Open Database", "before_relaxation": {"space_group": "R3m", "cell": {"a": 10.125, "c": 8.869}, "sites": [["K", "9b", 0.1531, 0.8469, 0], ["B", "9b", 0.1499, 0.8501, 0.5553], ["B", "9b", 0.2463, 0.7537, 0.3378], ["O", "3a", 0, 0, 0.6652], ["O", "9b", 0.2218, 0.7782, 0.4939], ["O", "18c", 0.1006, 0.4331, 0.2584], ["Br", "3a", 0, 0, 0.2214]]}}, "values": {"volume_Å3_per_atom": 14.14, "density_g_per_cm3": 2.48, "formation_energy_eV_per_atom": -2.238, "band_gap_eV": 5.37, "least_direct_gap_eV": 5.37, "magnetic_order": "none"}, "measured": ["Measured at an unlisted temperature: a = 10.125 Å and c = 8.869 Å (Xia et al., Journal of Applied Crystallography, 2016; COD 2300613). The relaxed volume is 7.7% larger. In the measured cell, the relaxed fractional coordinates put every atom within 0.12 Å of its measured place."], "notes_on_the_results": {"notes": ["Relaxed K₃B₆O₁₀Br: space group R3m, 20 atoms in the primitive cell, 14.14 Å³ per atom, 2.48 g/cm³", "Neighbours: K has 6 O (2 at 2.86, 2 at 2.90 and 2 at 2.98 Å) and 2 Br at 3.36 and 3.39 Å. B1 has 3 O (2 at 1.38 and 1 at 1.39 Å). B2 has 4 O (1 at 1.47, 2 at 1.48 and 1 at 1.56 Å). O1 has 3 B at 1.56 Å. O2 and O3 have 2 B at 1.38 to 1.48 Å (126 to 135° apart) and 2 K at 2.86 to 2.98 Å. Br has 6 K (3 at 3.36 and 3 at 3.39 Å). The shortest K–B distance is 3.24 Å.", "Formation energy: −2.238 eV per atom, from bcc K (space group Im-3m), α-rhombohedral B (space group R-3m), O₂ molecules and solid Br₂ (space group Cmce).", "Magnetism: no moments survive from a start with parallel spins.", "Band gap (revPBE): 5.37 eV, direct, at Γ."]}, "run_times": {"this_calculation": ["revPBE single point, 2 runs (20 atoms): 12 s (175 k-points) and 13 s (54 k-points, spin-polarised) on 4 vCPUs (AMD EPYC).", "revPBE relaxation (20 atoms, 54 k-points, 8 steps): 14 s on 4 vCPUs (AMD EPYC).", "revPBE single point with band energies, 2 runs (20 atoms, 54 k-points): 7 s (bands at 3 k-points) and 13 s (bands at 39 k-points) on 4 vCPUs (AMD EPYC).", "Together these used 3.9 vCPU-minutes."]}}